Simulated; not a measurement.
{"formula": "Ag3F8", "space_group": "P2_1/c", "property": "magnetic ground state among collinear orders", "method": {"name": "r²SCAN", "program": "dft", "known_error": "On insulators without a U in our tests, it told rightly whether a magnet has a net moment or is an antiferromagnet in 124 of 135, missed measured ordered moments by 0.4 μB on average, and gave an order to 9 of 22 that really have none."}, "notes": ["The moments are spins alone, and a site's is that within a sphere whose radius is about 0.4 of its atom's shortest bond.", "A label such as Ag1 counts that element's sites, in the structure's order."], "caution": "Some of these results are doubtful; see the notes after them.", "values": {"magnetic_order": "antiferromagnetic", "kind_of_order_is_decided_in_this_method": false, "net_moment_μB_per_formula_unit": 0.0, "site_moments_μB": {"Ag1": [0.54, -0.54], "F2": [0.08, -0.08], "F4": [0.09, -0.09]}, "list_of_orders": [{"order": "the ground state's order (spins opposed in none of the Ag1–Ag1 pairs at 4.95 Å, all at 5.44 Å and half at 6.57 Å)", "energy_meV_per_magnetic_atom": -0.9}, {"order": "spins opposed in all of the Ag1–Ag1 pairs at 4.95 Å, all at 5.44 Å and none at 6.57 Å", "energy_meV_per_magnetic_atom": -0.6}, {"order": "spins opposed in all of the Ag1–Ag1 pairs at 4.95 Å, all at 5.44 Å and half at 6.57 Å", "energy_meV_per_magnetic_atom": -0.5}, {"order": "spins opposed in all of the Ag1–Ag1 pairs at 4.95 Å, all at 5.44 Å and all at 6.57 Å", "energy_meV_per_magnetic_atom": -0.3}, {"order": "parallel spins", "energy_meV_per_magnetic_atom": 0}]}, "structure": {"cell": {"a": 4.951, "b": 11.155, "c": 6.96, "beta": 128.99}, "sites": [["Ag", "2a", 0, 0, 0], ["Ag", "4e", 0.2505, 0.1855, 0.5218], ["F", "4e", 0.0523, 0.7183, 0.7696], ["F", "4e", 0.0894, 0.0347, 0.3374], ["F", "4e", 0.4171, 0.1679, 0.2079], ["F", "4e", 0.4622, 0.5928, 0.6711]], "relaxed_in": "r²SCAN", "starting_structure": "a measured one from the Crystallography Open Database"}, "ground_state": {"method": "r²SCAN", "program": "dft", "energy_above_hull_meV_per_atom": 0}, "notes_on_the_results": {"notes": ["By their coarse meshes of k-points, the list's energies can be several meV off.", "The lowest orders that were compared lie within 1 meV per magnetic atom of each other, so in this method the crystal would order only below about 10 K, if at all, unless other pairs of spins couple more strongly.", "The magnetic order is undecided, since the lowest states are too close to rank with confidence. One of them has a net moment of 1.0 μB per formula unit, and the values are for another. Spins are parallel out to 4.95 Å, and opposed in all of the Ag1–Ag1 pairs at 5.44 Å and in half at 6.57 Å. The spins form (001) layers 2.7 Å apart, two up and two down.", "This is the lowest state found from nine collinear starts. The list's distances and energies, per magnetic atom, are from rougher runs with fewer k-points, on the structure relaxed from parallel spins. With the two compared states relaxed and with the full k-points, this state lies 0.9 meV per magnetic atom below parallel spins. The gap depends on the order: in r²SCAN and on the same k-points, another state, with a net moment of 1.0 μB per formula unit, has a gap that is 0.11 eV narrower. The list leaves out further states, from −0.3 up. The atoms that count as magnetic here are 1/3 of the Ag.", "Without a U, the gap in r²SCAN of a compound with moments on an open d shell can be several times too narrow."]}}